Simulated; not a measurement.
{"formula": "BaP2TeS8", "space_group": "R-3", "property": "electric field gradients and quadrupole couplings", "method": {"name": "r²SCAN", "program": "dft", "known_error": "In our tests on 74 crystals, 83 quadrupole couplings of various elements lay typically 10% from the measured ones, and within 25% four times in five, though small ones can be far off."}, "notes": ["The gradients are for atoms at rest. Vzz is the tensor's principal value of largest size. A coupling is the size of eQVzz/h, for the isotope's tabulated quadrupole moment Q (Stone, IAEA, INDC(NDS)-0833, 2021). A site's number counts its element's sites in the structure's order.", "Spin–orbit coupling is left out, which can move the gradients at and beside Te. In our tests it moved some heavy elements' by next to nothing, and Bi's in Bi₂Se₃ by over half.", "The remaining notes are on the crystal's structure and ground state.", "The gap in r²SCAN is typically 20 to 30% too narrow, by our tests.", "With spin–orbit coupling a gap in r²SCAN is usually too narrow, so it needn't be nearer the real one than the gap without."], "caution": "Some of these results are doubtful; see the notes after them.", "values": {"sites": {"Ba": {"Vzz_1e21_V_per_m2": 2.41, "asymmetry": 0.0, "isotope": "137Ba", "quadrupole_coupling_size_MHz": 13.7, "highest_NQR_line_MHz": 6.86}, "P": {"Vzz_1e21_V_per_m2": -1.95, "asymmetry": 0.0}, "Te": {"Vzz_1e21_V_per_m2": 5.73, "asymmetry": 0.0}, "S1": {"Vzz_1e21_V_per_m2": 17.5, "asymmetry": 0.0, "Vzz_axis": "along c (towards a neighbouring P)", "isotope": "33S", "quadrupole_coupling_size_MHz": 29.3, "highest_NQR_line_MHz": 14.6}, "S2": {"Vzz_1e21_V_per_m2": -17.7, "asymmetry": 0.93, "Vzz_axis": "at 87° to its shortest bond (to P)", "isotope": "33S", "quadrupole_coupling_size_MHz": 29.7, "highest_NQR_line_MHz": 16.9}}}, "structure": {"cell": {"a": 6.047, "c": 26.952}, "sites": [["Ba", "3a", 0, 0, 0], ["P", "6c", 0, 0, 0.2498], ["Te", "3b", 0, 0, 0.5], ["S", "6c", 0, 0, 0.3238], ["S", "18f", 0.0059, 0.3626, 0.5597]], "relaxed_in": "r²SCAN", "starting_structure": "a calculated one from the Alexandria database"}, "ground_state": {"method": "r²SCAN", "program": "dft", "energy_above_hull_meV_per_atom": 85, "magnetic_order": "none"}, "notes_on_the_results": {"notes": ["By Löwdin's projections, S1's p orbital along the axis of Vzz holds 1.17 electrons, and the two across it 1.69 each on average; S2's p orbital along the axis of Vzz holds 1.82 electrons, and the two across it 1.35 each on average. These counts move charge from anions to cations, so they compare only between sites with like neighbours, and to about 0.03 electron. In our tests such counts followed large changes of a gradient, but not always those of about 10%.", "Where the asymmetry is near 1, Vzz's sign and axis say little."]}, "run_times": {"this_property": ["r²SCAN single point with electric field gradients (12 atoms, 196 k-points): 14 s on 4 vCPUs (AMD EPYC).", "r²SCAN single point (12 atoms, 196 k-points): 15 s on 4 vCPUs (AMD EPYC).", "Together these used 1.9 vCPU-minutes."]}}